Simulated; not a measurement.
{"material": "amorphous SiO₂/largely crystalline HfO₂ with an oxide layer of Ba", "family": "dipole layers between amorphous silica and largely crystalline hafnia", "design": {"dopant": "Ba", "codopant": null, "share": 50}, "added_cations_1e14_per_cm2": {"Ba": 7.26}, "method": "Learned potentials made this structure. NEP89 quenched the two films, and PET-MAD relaxed them, and then, with every mass set to 25 u, melted the middle of the stack at 5000 K, held it at 3200 K for 4.5 ps, cooled it to 1400 K in 9 ps and then to 100 K, and relaxed it. r²SCAN at 500 eV (PAW, Γ point, dipole correction) then relaxed it for up to 12 steps, towards 0.12 eV/Å. Atoms tagged 0 stayed where the potentials put them, and those tagged 2 moved as one body. The undoped stacks' and crystalline oxides' values were calculated beforehand in the DFT code, with the same PAW files. A threshold shift is the vacuum step of a blank, which is the same stack with a layer of HfO₂, less this stack's.", "check_against_measurements": "This method missed its check: for six elements, differences between mean shifts were 0.32 V off, where 0.25 was allowed and predicting no change gives 0.44. That supports a large change's direction, and not its size. The other quantities are unchecked. No measured shift was compared for Ba.", "limits": "There is no silicon channel, gate metal or fixed charge, and the layer was put at the interface by hand. The potentials have no explicit long-range electrostatics. PET-MAD's energies favour large dipoles more than r²SCAN's do, so it probably exaggerates differences between layers. The slab's free faces can set its gap. The melt's height is fixed by an assumed volume for each oxide, which the added thickness mostly repeats.", "note": "This is one small glass. Its step scatters from glass to glass by 0.6 to 1.2 V, depending on the layer, so only the mean of many is a prediction. A state's shares are as the DFT code divides it among the atoms, and another division would give other shares.", "zero_of_the_shifts": "The blank only adds HfO₂ to HfO₂, which should shift nothing, yet its vacuum step lies 0.26 ± 0.05 V from that of the stack with no layer, for an unknown cause. So the zero of these shifts is unsure by about that much, and those from the blank were mostly more negative than the measured ones.", "threshold_shift_of_all_cells_V": {"mean": -1.329, "standard_error": 0.079, "cells": 126, "mean_from_the_stack_with_no_layer": -1.066}, "r2SCAN": {"vacuum_step_hafnia_less_silica_eV": 0.769, "slab_gap_eV": 3.184, "highest_filled_state_shares": {"O": 0.94, "Si": 0.0, "Hf": 0.03, "Ba": 0.03}, "lowest_empty_state_shares": {"O": 0.63, "Si": 0.34, "Hf": 0.0, "Ba": 0.02}, "threshold_shift_V": -1.999, "largest_force_left_eV_per_angstrom": 0.855, "dopants": {"Ba": {"effective_coordination_number": 4.33, "oxygen_bond_angstrom": 2.619, "share_of_its_oxygens_on_Si": 0.18, "share_of_its_oxygens_on_Hf": 0.85}}, "Si_O_Si_bridges": 45, "oxygens_on_one_Si": 5, "O_O_bonds": 0}, "structure_from_the_learned_potentials": {"cell_angstrom": [10.5, 10.5, 30.0], "elements": "O Si O O Si Si O O O O O Si O Si O Si O O Si O O O O Si Si O Si O Si O Si O O O Si Si O O Si O O O Si O Si O Si Si Si O O O Si Si O O O Si O O O O O O O Si O O O O O O O O O Hf Hf O O O O O O O O Hf O O O O O O O Hf O O O O O O Hf Hf O O O O Hf O Hf Hf O O O Hf Hf O O O O Hf O O O Hf O Hf O O O Hf Hf Hf O Hf O Hf O Hf Hf Hf Hf O O Hf O Ba Ba O Ba Ba O O O O O O Ba Ba Ba Ba", "tags": "1000001100100110001011011011110010101011100100010011000011100010000010102122111222221221122212122111122111111221111212211121222222222211112211111111111111111111", "positions_angstrom": [[8.346, 9.534, 9.734], [5.124, 1.172, 6.337], [5.323, 3.706, 8.675], [8.865, 1.651, 6.04], [7.66, 2.62, 6.558], [10.136, 1.412, 7.01], [8.299, 1.003, 12.245], [2.891, 0.373, 10.702], [8.237, 4.099, 6.306], [4.528, 6.225, 8.681], [0.269, 7.699, 12.427], [8.641, 9.618, 8.166], [7.549, 8.554, 5.315], [2.046, 0.237, 12.111], [2.35, 1.59, 12.926], [0.167, 6.698, 8.701], [8.772, 8.165, 7.464], [3.753, 8.69, 9.142], [2.633, 9.808, 9.497], [9.89, 0.076, 7.888], [8.517, 4.152, 9.878], [5.956, 1.705, 13.072], [0.75, 8.021, 7.904], [9.485, 6.949, 11.707], [1.695, 8.044, 11.671], [2.434, 0.303, 8.2], [7.246, 8.846, 10.701], [8.096, 7.9, 11.696], [3.056, 5.063, 11.607], [3.317, 4.484, 10.079], [5.025, 7.752, 8.725], [9.002, 6.321, 5.496], [6.352, 1.88, 10.397], [10.246, 2.674, 8.038], [9.819, 1.401, 11.877], [6.013, 2.256, 8.871], [2.522, 6.657, 11.554], [3.163, 4.462, 7.277], [9.272, 2.944, 9.321], [1.805, 4.145, 12.11], [6.404, 9.972, 11.498], [3.552, 1.296, 5.956], [1.809, 5.321, 6.975], [2.376, 9.203, 12.628], [9.44, 5.14, 6.524], [1.423, 5.681, 8.528], [2.34, 0.419, 6.59], [1.45, 2.964, 13.18], [8.935, 7.883, 5.856], [7.305, 10.165, 7.442], [1.53, 8.803, 10.22], [1.75, 3.482, 14.629], [4.047, 4.688, 8.669], [1.264, 8.144, 6.355], [5.156, 1.198, 7.974], [0.493, 4.634, 6.255], [6.212, 7.866, 9.866], [6.671, 1.084, 11.839], [9.748, 1.804, 10.308], [9.471, 5.82, 8.002], [0.996, 1.225, 6.185], [10.416, 8.448, 5.452], [8.996, 5.65, 12.441], [2.024, 6.709, 6.109], [6.22, 2.295, 5.846], [6.49, 9.203, 6.394], [7.465, 2.416, 8.163], [5.609, 8.139, 7.249], [10.062, 6.924, 10.165], [2.268, 9.375, 6.068], [10.364, 2.574, 12.855], [5.518, 10.246, 5.659], [4.361, 5.051, 24.635], [5.758, 1.479, 21.104], [6.846, 10.3, 22.868], [8.32, 3.3, 24.254], [9.849, 6.87, 20.486], [0.442, 8.632, 21.029], [0.404, 5.144, 20.988], [1.596, 3.297, 22.869], [4.363, 8.549, 24.632], [6.843, 3.301, 22.872], [9.568, 3.308, 22.667], [4.364, 1.55, 24.632], [5.097, 6.462, 18.51], [5.731, 5.051, 23.162], [4.321, 10.302, 22.675], [5.195, 8.369, 16.029], [0.383, 1.529, 20.993], [1.596, 6.797, 22.871], [1.921, 1.545, 24.682], [9.616, 1.552, 24.621], [5.938, 2.867, 18.784], [0.482, 5.047, 23.154], [2.551, 4.834, 16.748], [7.175, 8.551, 24.683], [1.92, 5.044, 24.684], [2.711, 9.38, 18.102], [5.409, 0.96, 16.337], [3.07, 1.987, 20.114], [6.243, 6.84, 16.773], [0.485, 8.546, 23.151], [4.317, 6.802, 22.676], [0.632, 3.587, 18.718], [8.306, 8.935, 20.437], [7.991, 7.564, 15.914], [6.326, 6.744, 20.06], [7.879, 2.386, 16.423], [4.316, 9.871, 16.932], [0.486, 1.546, 23.151], [7.176, 1.549, 24.682], [10.244, 7.145, 18.591], [5.672, 8.472, 20.988], [9.787, 10.312, 20.35], [1.548, 3.296, 20.385], [1.921, 8.548, 24.682], [8.141, 5.948, 20.376], [6.845, 6.8, 22.872], [1.598, 10.297, 22.866], [1.002, 3.616, 16.718], [5.48, 10.282, 18.788], [6.1, 5.215, 15.724], [9.614, 5.052, 24.628], [6.612, 10.224, 20.389], [9.616, 8.548, 24.623], [8.322, 6.798, 24.255], [4.316, 3.305, 22.677], [9.568, 6.801, 22.666], [7.174, 5.05, 24.685], [3.066, 3.296, 24.261], [8.322, 10.298, 24.252], [5.733, 1.549, 23.16], [9.572, 10.3, 22.666], [3.068, 10.296, 24.258], [10.411, 9.969, 18.542], [6.908, 1.366, 17.673], [0.039, 8.814, 16.09], [4.725, 3.204, 20.321], [3.068, 6.796, 24.261], [5.734, 8.55, 23.16], [1.213, 10.22, 16.89], [5.775, 4.929, 20.976], [8.109, 0.933, 19.657], [8.988, 8.428, 17.481], [3.129, 4.492, 20.187], [8.377, 3.464, 20.31], [2.523, 6.39, 18.714], [7.384, 7.421, 18.398], [4.459, 3.338, 15.184], [8.25, 4.178, 14.799], [10.207, 4.879, 16.016], [0.403, 0.208, 11.947], [0.9, 1.611, 16.619], [4.378, 4.961, 12.469], [2.844, 10.224, 15.694], [7.88, 10.086, 17.179], [1.034, 6.679, 15.046], [6.653, 5.163, 11.316], [2.97, 10.027, 20.51], [7.206, 9.919, 14.791]]}, "structure_after_r2SCAN": {"cell_angstrom": [10.5, 10.5, 30.0], "elements": "O Si O O Si Si O O O O O Si O Si O Si O O Si O O O O Si Si O Si O Si O Si O O O Si Si O O Si O O O Si O Si O Si Si Si O O O Si Si O O O Si O O O O O O O Si O O O O O O O O O Hf Hf O O O O O O O O Hf O O O O O O O Hf O O O O O O Hf Hf O O O O Hf O Hf Hf O O O Hf Hf O O O O Hf O O O Hf O Hf O O O Hf Hf Hf O Hf O Hf O Hf Hf Hf Hf O O Hf O Ba Ba O Ba Ba O O O O O O Ba Ba Ba Ba", "tags": "1000001100100110001011011011110010101011100100010011000011100010000010102122111222221221122212122111122111111221111212211121222222222211112211111111111111111111", "positions_angstrom": [[8.382, 9.518, 9.739], [5.124, 1.172, 6.337], [5.323, 3.706, 8.675], [8.865, 1.651, 6.04], [7.66, 2.62, 6.558], [10.136, 1.412, 7.01], [8.664, 1.124, 11.905], [3.063, 0.356, 10.688], [8.237, 4.099, 6.306], [4.528, 6.225, 8.681], [0.269, 7.849, 12.39], [8.641, 9.618, 8.166], [7.549, 8.554, 5.315], [2.315, 0.188, 12.143], [2.682, 1.521, 12.959], [0.167, 6.698, 8.701], [8.772, 8.165, 7.464], [3.753, 8.69, 9.142], [2.67, 9.822, 9.497], [9.89, 0.076, 7.888], [8.703, 4.017, 10.058], [6.547, 2.073, 12.978], [0.75, 8.021, 7.904], [9.548, 6.966, 11.723], [1.714, 8.074, 11.64], [2.434, 0.303, 8.2], [7.287, 8.844, 10.735], [8.121, 7.844, 11.707], [3.109, 5.122, 11.524], [3.213, 4.448, 10.016], [5.025, 7.752, 8.725], [9.002, 6.321, 5.496], [6.374, 1.812, 10.367], [10.246, 2.674, 8.038], [10.231, 1.472, 11.91], [6.013, 2.256, 8.871], [2.373, 6.617, 11.448], [3.163, 4.462, 7.277], [9.739, 3.036, 9.518], [2.061, 4.116, 12.269], [6.661, 10.04, 11.659], [3.552, 1.296, 5.956], [1.809, 5.321, 6.975], [2.584, 9.124, 12.566], [9.44, 5.14, 6.524], [1.423, 5.681, 8.528], [2.34, 0.419, 6.59], [1.832, 2.896, 13.331], [8.935, 7.883, 5.856], [7.305, 10.165, 7.442], [1.528, 8.875, 10.209], [2.15, 3.351, 14.788], [4.047, 4.688, 8.669], [1.264, 8.144, 6.355], [5.156, 1.198, 7.974], [0.493, 4.634, 6.255], [6.182, 8.008, 9.871], [6.993, 1.177, 11.78], [10.563, 2.071, 10.435], [9.471, 5.82, 8.002], [0.996, 1.225, 6.185], [10.416, 8.448, 5.452], [9.249, 5.676, 12.552], [2.024, 6.709, 6.109], [6.22, 2.295, 5.846], [6.49, 9.203, 6.394], [7.465, 2.416, 8.163], [5.609, 8.139, 7.249], [10.078, 6.912, 10.165], [2.268, 9.375, 6.068], [10.702, 2.509, 13.068], [5.518, 10.246, 5.659], [4.855, 4.574, 24.545], [6.247, 1.009, 20.992], [7.339, 9.823, 22.778], [8.814, 2.824, 24.165], [10.323, 6.412, 20.43], [0.962, 8.162, 20.936], [0.904, 4.699, 20.905], [2.089, 2.82, 22.779], [4.857, 8.072, 24.542], [7.336, 2.825, 22.782], [10.062, 2.832, 22.577], [4.857, 1.073, 24.542], [5.652, 5.921, 18.306], [6.224, 4.574, 23.072], [4.814, 9.826, 22.585], [5.858, 7.947, 15.905], [0.895, 1.023, 20.929], [2.089, 6.32, 22.781], [2.415, 1.068, 24.592], [10.109, 1.076, 24.531], [6.214, 2.375, 18.575], [0.976, 4.571, 23.064], [2.816, 4.263, 17.153], [7.669, 8.075, 24.593], [2.414, 4.568, 24.594], [3.303, 8.909, 17.978], [6.095, 0.489, 16.23], [3.519, 1.524, 20.032], [6.848, 6.385, 16.642], [0.979, 8.07, 23.062], [4.811, 6.326, 22.587], [0.803, 2.944, 18.814], [8.858, 8.426, 20.276], [8.648, 7.105, 15.827], [6.835, 6.233, 19.92], [8.691, 1.968, 16.788], [4.924, 9.427, 16.814], [0.979, 1.07, 23.061], [7.67, 1.073, 24.592], [10.805, 6.674, 18.537], [6.191, 7.956, 20.868], [10.32, 9.844, 20.282], [1.988, 2.835, 20.344], [2.415, 8.072, 24.593], [8.635, 5.463, 20.269], [7.338, 6.323, 22.783], [2.092, 9.821, 22.776], [1.223, 3.162, 16.846], [6.032, 9.799, 18.708], [6.564, 4.776, 15.559], [10.108, 4.576, 24.538], [7.108, 9.725, 20.352], [10.109, 8.072, 24.533], [8.815, 6.322, 24.166], [4.809, 2.829, 22.587], [10.062, 6.324, 22.577], [7.667, 4.573, 24.595], [3.56, 2.819, 24.171], [8.816, 9.822, 24.163], [6.226, 1.073, 23.071], [10.065, 9.824, 22.577], [3.562, 9.82, 24.168], [10.989, 9.517, 18.474], [7.474, 0.842, 17.707], [0.54, 8.448, 16.015], [5.166, 2.737, 20.245], [3.561, 6.32, 24.171], [6.227, 8.074, 23.07], [1.807, 9.78, 16.798], [6.254, 4.453, 20.847], [8.594, 0.433, 19.606], [9.577, 7.996, 17.509], [3.575, 4.014, 20.072], [8.889, 2.983, 20.213], [3.025, 6.099, 18.78], [7.94, 6.934, 18.282], [4.762, 3.009, 16.14], [8.543, 3.353, 14.9], [10.411, 4.36, 16.058], [0.669, 0.184, 12.045], [1.527, 1.191, 16.58], [4.514, 5.243, 12.189], [3.455, 9.859, 15.608], [8.423, 9.598, 17.116], [0.86, 6.179, 14.822], [6.821, 4.649, 11.978], [3.454, 9.601, 20.42], [7.917, 9.311, 14.744]]}, "run_times": ["melt and quench of 2 cells with the learned potential PET-MAD, 64 runs (160 atoms): 2,282 to 7,462 s each on 4 vCPUs (AMD EPYC, Intel Xeon).", "r²SCAN relaxation, 126 runs (160 atoms): 100 to 864 s each on 16 vCPUs (AMD EPYC, Intel Xeon).", "HSE06 single point, 4 runs (160 atoms): 441 to 710 s each on 16 vCPUs (AMD EPYC, Intel Xeon)."]}